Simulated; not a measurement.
{"film": "amorphous In–Ga–Zn oxide (In:Ga:Zn = 1:1:2)", "defect": "one H in an oxygen vacancy", "method": "Plane-wave PAW DFT in VASP 6.6.1, with the potentials In_d, Ga_d_GW, Zn, O and H, at 450 eV, in a periodic amorphous cell of about 72 metal atoms, made self-consistent at the one k-point (¼, ¼, ¼). Each run begins with a rough one in PBEsol, which in a charged cell gives a BRMIX warning, as it starts from neutral atoms. Every run is a single point at a structure that r²SCAN relaxed in our DFT code, in a cell that a learned potential had quenched. A defect's structure is a minimum from a search about one site. It needn't be the lowest there, nor its charge the stable one. The cell has one defect for about 100 O, and a uniform background cancels any charge. Its O are matched to the perfect film's by the least movement, which also names any vacant site, and a distance from the defect is from the nearest of that site and its H. r²SCAN and LAK are meta-GGAs, and HSE06 is a screened hybrid. A shift is a core electron's binding energy, as XPS sees it, less its element's mean in the perfect cell. An initial-state shift has no hole, and is that of the depth of r²SCAN's 1s level, for the metals too. A shift with the hole comes from the cost in total energy of taking an electron from one atom's O 1s, In 3d, Ga 2p or Zn 2p shell and out of the cell, while the valence electrons relax, without spin, and the atoms and the other core electrons are held. That cost less the 1s level's depth is set against its mean over eight O, or two atoms of that metal, drawn at random from the perfect cell, and the difference is added to the initial-state shift. A defect's cell is aligned with the perfect one on the levels of the half of the atoms that lie furthest from the defect. The atoms described are any hydroxyl's O, the nearest metal to any H on metal and, where electrons are trapped, the nearby metal or pair of metals whose spheres gain most s electrons in r²SCAN. Beside an H, those must also match the metals that hold the electrons in our DFT code. If that leaves no O or no metal, the most changed one is added, which is that within 4 Å whose 1s level the defect moves most, up or down. In, Ga and Zn count as bonded to O within 2.65, 2.35 and 2.5 Å, and to H within 2.45, 2.2 and 2.25, and H to O within 1.3.", "film's_making": "The film is modelled by 8 cubic, periodic and stoichiometric cells of 162 atoms, with no surface and no hydrogen of their own. A learned potential cooled each from a melt, at 30 K/ps from 1,900 to 700 K, at no pressure. Most compositions were cooled more slowly, but those like this one then tend to crystallise. r²SCAN relaxed the cells to zero pressure, though a cube keeps a shear stress of about 1 GPa, and aged them: it put a vacancy (neutral, and +2) or a proton at each O, or a hydride beside each metal atom, relaxed, undid that and relaxed again, and kept any form that was over 0.04 eV lower with no O–O or metal–metal bond. A wider search can still find lower ones. A sputtered or ALD film isn't made so, and its structure may differ.", "known_errors": "An initial-state shift can have the wrong sign beside a defect: in our first 450 or so defects, r²SCAN's hole added 0.4 to 1.0 eV at a hydroxyl, and took 0.3 to 1.0 eV from a metal with trapped electrons, 0.2 ± 0.1 from a hydride's metal and 0.1 ± 0.2 from an O beside a vacancy. Beside a charged defect that was alone, with no free carriers, the shifts would be roughly 0.2 eV higher for each positive charge and lower for each negative one, which can be 100% of them, and that isn't added. The few drawn atoms leave the zero of the shifts with a hole unsure by about 0.04 eV, or 8% of a shift of 0.5 eV. In five defects' cells, a cutoff of 600 eV or four k-points moved r²SCAN's shifts by at most 0.01 eV, or 2% of their mean size. Between gases, such shifts were within about 5% of those of PySCF with all electrons, though each metal had only two or three gases. No larger cell was tried, and no second code has repeated a film.", "lab_check": "Against hydroxyls' measured O 1s shifts in eight crystalline hydroxides and oxyhydroxides, r²SCAN's were 14% (0.16 eV) off on average, mostly too small, which passes our bar of 25%. LAK's and HSE06's were 12% off. In amorphous InGaZnO₄, ZnGa₂O₄ and ZnAl₂O₄, seven separations of O 1s from a metal's line, less the same in that metal's own oxide, were 92% (0.23 eV) off in r²SCAN, which misses that bar, though the sources themselves scatter by 0.1 to 0.3 eV. The shifts of metal–metal bonds in GaSe and InSe had the right sign and were 33% too small, but are too few for a test. No shift at a vacancy or a hydride was checked.", "series": "XPS shifts: single H atoms in oxygen vacancies in amorphous In–Ga–Zn oxide (In:Ga:Zn = 1:1:2)", "cell": {"name": "cell 4, site 85", "atoms_with_no_defect": "In18 Ga18 Zn36 O90", "side_Å": 12.73, "film's_density_g/cm³": 5.67}, "charge": "−1", "hydrogen_is": "H on metal", "metals_about_the_vacant_site_in_the_perfect_film": "GaZn2", "atoms_within_4_Å_of_the_defect_or_described_below,_by_their_numbers_in_this_cell,_xyz_in_Å": "the vacant site: 0.30 0.34 0.17; H 161: 0.00 0.00 0.00; Ga 20: -0.31 -0.71 1.47; Zn 39: -0.06 -0.58 -1.61; O 154: -0.37 0.69 2.64; Zn 67: 2.81 1.01 0.47; O 86: 0.99 -1.97 1.70; O 136: -2.08 -1.24 1.51; O 121: 1.76 -1.00 -2.08; O 146: -1.70 -1.54 -1.86; O 74: -0.03 0.75 -3.09; Zn 68: -1.81 1.94 2.00; Zn 70: -2.29 -2.25 -0.12; O 109: 2.36 2.49 1.59; O 132: 2.82 2.14 -1.13; O 141: 3.61 -0.61 0.20; Zn 54: 0.92 3.83 1.11; O 96: -0.79 3.92 0.32; O 113: -1.07 -3.81 0.39", "about_this_form": ["A wider search in r²SCAN has since found a lower form at this site and charge.", "In r²SCAN this form's highest filled level lies over the conduction edge or within 0.3 eV of it, so in a larger cell the band may take its electrons.", "Its H is bonded as at charge +1, and metals nearby trap the two further electrons. Except in Ga-rich films with no In, such forms nearly always lie over their site's form at +1 in HSE06, even with the Fermi level at the conduction edge.", "The film doesn't go back once this defect is undone, so its changes include a lasting rearrangement."], "atoms": [{"line": "O 1s of atom 141", "is": "the most changed O within 4 Å", "neighbours_(and_how_many_O_each_metal_has)": "Zn at 1.83 Å (3 O), Ga at 1.85 Å (4 O), Zn at 1.95 Å (5 O)", "from_the_defect_Å": 3.45, "in_the_perfect_film": "Ga at 1.83 Å (4 O), Zn at 1.94 Å (4 O), Zn at 1.94 Å (5 O)", "moved_from_there_Å": 0.26, "initial-state_shift_in_r²SCAN_eV": -0.11, "of_which_the_change_from_the_perfect_film_eV": 0.48, "shift_with_the_hole_eV": {"r²SCAN": -0.06, "LAK": -0.06, "HSE06": -0.08}}, {"line": "Ga 2p of atom 20", "is": "the nearest metal to an H on metal", "neighbours": "O at 1.82, 1.83 and 1.85 Å; H at 1.67 Å; nearest metal Zn at 2.97 Å", "from_the_defect_Å": 1.67, "in_the_perfect_film": "O at 1.82, 1.82, 1.87 and 1.88 Å; nearest metal Zn at 3.02 Å", "moved_from_there_Å": 0.13, "initial-state_shift_in_r²SCAN_eV": 0.54, "of_which_the_change_from_the_perfect_film_eV": 0.67, "shift_with_the_hole_eV": {"r²SCAN": 0.35, "LAK": 0.33, "HSE06": 0.39}}, {"line": "Zn 2p of atom 68", "is": "a metal with a share of the trapped electrons", "neighbours": "O at 1.94 and 2.01 Å; nearest metal Zn at 2.50 Å", "from_the_defect_Å": 3.21, "in_the_perfect_film": "O at 1.91, 1.95, 2.00 and 2.09 Å; nearest metal Zn at 2.95 Å", "moved_from_there_Å": 1.51, "s_electrons_gained_in_r²SCAN": 0.14, "initial-state_shift_in_r²SCAN_eV": 0.89, "of_which_the_change_from_the_perfect_film_eV": 0.54, "shift_with_the_hole_eV": {"r²SCAN": -0.04, "LAK": -0.07, "HSE06": -0.08}}], "other_atoms_within_4_Å": {"columns": "the atom (and its neighbours), its distance from the defect in Å, its initial-state shift in r²SCAN, and the change in that from the perfect film, in eV", "rows": ["Zn 39 (3 O and 1 H, was 4 O) 1.71 0.60 1.00", "O 154 (Ga2Zn) 2.57 0.32 0.26", "Zn 67 (3 O, was 4 O) 2.62 0.68 1.22", "O 86 (InGa2) 2.78 0.15 0.14", "O 136 (InGaZn2) 2.85 0.21 0.01", "O 121 (InGaZn2) 2.90 -0.30 0.21", "O 146 (GaZn2) 2.96 0.20 0.15", "O 74 (InGaZn2) 3.18 0.05 0.09", "Zn 70 (4 O) 3.21 0.26 0.01", "O 109 (InZn3) 3.29 0.24 0.36", "O 132 (In2Zn2) 3.36 -0.39 0.18", "Zn 54 (4 O) 3.67 0.02 0.12", "O 96 (InZn2) 3.74 -0.46 0.02", "O 113 (GaZn3) 3.98 0.46 0.04"]}, "initial-state_shifts_in_r²SCAN_of_the_cell's_89_O": {"mean_change_from_the_perfect_film_of_the_11_within_4_Å_eV": 0.18, "greatest_eV": {"here": 0.81, "at_the_same_sites_in_the_perfect_film": 0.8}, "number_over_+0.8_eV": {"here": 1, "at_the_same_sites_in_the_perfect_film": 0}}, "rough_addition_to_the_shifts_beside_the_defect_if_it_were_alone,_with_no_background_or_free_carriers,_as_a_point_charge_in_the_film's_calculated_static_permittivity_eV": -0.23, "mean_seconds_for_one_hole_on_16_vCPUs,_with_the_last_two_starting_from_r²SCAN's_orbitals": {"the start in PBEsol": 280, "r²SCAN": 491, "LAK": 513, "HSE06": 3093}, "run_times": ["r²SCAN ground state, with core levels and field gradients, in VASP, 2 runs (162 atoms): 545 to 636 s each on 16 vCPUs (Intel Xeon).", "single points with a core hole in r²SCAN, then LAK, then HSE06, in VASP, 3 runs (162 atoms): 3,344 to 5,638 s each on 16 vCPUs (AMD EPYC).", "LAK ground state, with core levels and field gradients, in VASP (162 atoms): 784 s on 16 vCPUs (AMD EPYC).", "HSE06 ground state, with core levels and field gradients, in VASP (162 atoms): 2,470 s on 16 vCPUs (AMD EPYC)."]}